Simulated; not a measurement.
{"formula": "GdCu5", "space_group": "P6/mmm", "property": "electric field gradients and quadrupole couplings", "method": {"name": "r²SCAN", "program": "dft", "known_error": "In our tests on 74 crystals, none a known magnet or with a U, 83 quadrupole couplings lay typically 10% from the measured ones, but small ones can be far off, and in four salts with nearly degenerate d orbitals Fe's Mössbauer splittings were mostly 1.6 to 3 times too large."}, "notes": ["The gradients are for atoms at rest. Vzz is the tensor's principal value of largest size. A coupling is the size of eQVzz/h, for the isotope's tabulated quadrupole moment Q (Stone, IAEA, INDC(NDS)-0833, 2021). A site's number counts its element's sites in the structure's order.", "Spin–orbit coupling is left out, which can move the gradients at and beside Gd. In our tests it moved some heavy elements' by next to nothing, and Bi's in Bi₂Se₃ by over half.", "The gradient at Gd is less sure than the known error says: in our tests on three metals, Gd's was 0.4 to 1.6 times the measured one.", "The gradients are those of the magnetic state, whose order, uneven filling of the orbitals or slight distortion can give a site a gradient or an asymmetry that the structure's symmetry forbids. Where it makes a site's atoms differ, the largest is given. An NQR line leaves out the hyperfine field of that order, which would split it.", "The remaining notes are on the crystal's structure and ground state.", "r²SCAN can choose the wrong magnetic order in a metal."], "caution": "Some of these results are doubtful; see the notes after them.", "structure": {"cell": {"a": 5.024, "c": 4.031}, "sites": [["Gd", "1a", 0, 0, 0], ["Cu", "2c", "1/3", "2/3", 0], ["Cu", "3g", 0.5, 0, 0.5]], "relaxed_in": "r²SCAN", "starting_structure": "a measured one from the Crystallography Open Database"}, "values": {"sites": {"Gd": {"Vzz_1e21_V_per_m2": 11.8, "asymmetry": 0.0, "isotope": "155Gd", "quadrupole_coupling_size_MHz": 362, "highest_NQR_line_MHz": 181}, "Cu1": {"Vzz_1e21_V_per_m2": -3.42, "asymmetry": 0.0, "Vzz_axis": "along c", "isotope": "63Cu", "quadrupole_coupling_size_MHz": 18.2, "highest_NQR_line_MHz": 9.11}, "Cu2": {"Vzz_1e21_V_per_m2": 4.7, "asymmetry": 0.48, "Vzz_axis": "at right angles to c", "isotope": "63Cu", "quadrupole_coupling_size_MHz": 25.0, "highest_NQR_line_MHz": 13.0}}}, "ground_state": {"method": "r²SCAN", "program": "dft", "energy_above_hull_meV_per_atom": 0, "magnetic_order": "ferromagnetic"}, "notes_on_the_results": {"notes": ["By Löwdin's projections, Cu1's d orbitals hold 9.74 electrons, and dxy + dx²−y² − (dxz + dyz)/2 − dz² is 0.00, with z along the axis of Vzz; Cu2's d orbitals hold 9.76 electrons, and dxy + dx²−y² − (dxz + dyz)/2 − dz² is 0.00, with z along the axis of Vzz. These counts move charge from anions to cations, so they compare only between sites with like neighbours, and to about 0.03 electron. A positive imbalance makes Vzz more positive, but uneven p orbitals, which aren't counted, often outweigh it.", "At Gd, a coarser mesh of k-points may change the gradient by up to a quarter, or by 0.04 × 10²¹ V/m² where it is small.", "The remaining notes are on the crystal's structure and ground state.", "Learned potentials relaxed some other structures of this formula and put them higher, and DFT didn't calculate them, so one may still be lower."]}, "run_times": {"this_property": ["r²SCAN single point with electric field gradients, 2 runs (6 atoms, spin-polarised): 57 s (2,704 k-points) and 91 s (5,120 k-points) on 16 vCPUs (AMD EPYC).", "r²SCAN single point (6 atoms, 1,200 k-points, spin-polarised): 2.0 min on 4 vCPUs (AMD EPYC).", "Together these used 48 vCPU-minutes."]}}